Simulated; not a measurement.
{"formula": "V6CoRu", "space_group": "Pm-3", "property": "relaxed structure and formation energy", "method": {"name": "r²SCAN", "program": "dft", "known_error": "On alloys and other crystals with few anions or none in our tests, it missed measured formation enthalpies by 0.05 eV per atom and volumes by 1.5% on average. Its competing phases and elements may have used any of our builds. Put on one zero, their energies agreed within 0.13 meV per atom in nine of ten, but about one magnetic run in fifty ended in another state."}, "notes": ["A learned potential took the relaxation's first steps, and DFT finished it. No distortion of lower symmetry was looked for, except any that an order of spins or orbitals brings, so the crystal may be unstable against one.", "The hull is built from a list of measured and predicted phases of these elements, in the same method. Most of those were relaxed by a learned potential and then loosely by DFT, which in a few left the potential's cell as it was.", "In our tests the cohesive energies of 22 transition metals missed by 0.4 eV per atom on average, and a compound carries its elements' errors in proportion.", "The states at the Fermi level are averaged over about 0.1 eV.", "The formation energy is relative to bcc V, ferromagnetic fcc Co (lower in r²SCAN than its usual form) and hcp Ru.", "Our list of phases has no other structure of this formula, so none was compared.", "r²SCAN puts the magnetic metals Cr, Fe and Co too low in energy beside many of their compounds, so one that has been made can seem unstable, most of all where that element is among its competing phases. In our tests, the formation energies of CoSb, Co₂P, Zr₂Co, HfCo₂, FeGe, FeSi and Cr₃Si lay about 0.1 to 0.2 eV per atom above measured ones, but those of Pt's alloys with Cr or Fe (CrPt₃, FePt, FePt₃ and Fe₃Pt) lay about as far below."], "values": {"formation_energy_eV_per_atom": -0.217, "energy_above_hull_meV_per_atom": 33, "cohesive_energy_eV_per_atom": 5.1, "band_gap_eV": 0.0, "states_at_fermi_level_per_eV_per_atom": 0.75, "unenhanced_sommerfeld_coefficient_mJ_per_K2_per_mol_of_atoms": 1.77, "density_g_per_cm3": 7.52, "volume_Å3_per_atom": 12.85, "magnetic_order": "none", "dimensions_of_bonding": 3, "is_polar": false, "nearest_neighbours_Å": {"V–V": 2.31, "V–Co": 2.61, "V–Ru": 2.63}, "neighbours": {"V": "10 V (1 at 2.31, 1 at 2.37 and 8 at 2.87 Å), 2 Co at 2.61 Å and 2 Ru at 2.63 Å", "Co": "12 V at 2.61 Å [icosahedron]", "Ru": "12 V at 2.63 Å [icosahedron]"}, "lowest_mixture_of_other_formulas": [{"formula": "V3Co", "space_group": "Pm-3n", "share_of_atoms": 0.5, "formation_energy_eV_per_atom": -0.16, "structure_is_from": "the Materials Project"}, {"formula": "V3Ru", "space_group": "Immm", "share_of_atoms": 0.5, "formation_energy_eV_per_atom": -0.341, "structure_is_by_analogy": true}], "energy_above_that_mixture_meV_per_atom": 33}, "structure": {"cell": {"a": 4.684}, "sites": [["V", "6f", 0.247, 0, 0.5], ["Co", "1a", 0, 0, 0], ["Ru", "1b", 0.5, 0.5, 0.5]], "relaxed_in": "r²SCAN", "before_relaxation": {"source": "a calculated one, made by putting other elements into a structure from the Materials Project or the Crystallography Open Database and relaxing it with the learned potential PET-OMat", "space_group": "Pm-3", "cell": {"a": 4.713}, "sites": [["V", "6f", 0.2477, 0, 0.5], ["Co", "1a", 0, 0, 0], ["Ru", "1b", 0.5, 0.5, 0.5]]}}, "notes_on_the_results": {"notes": ["No lower state came from starting with parallel or opposed spins."]}, "run_times": {"relaxation_and_ground_state": ["The learned potential PET-OMat, first guess at the structure, which DFT may not use (8 atoms): 10 s on 4 vCPUs (AMD EPYC).", "r²SCAN single point, 13 runs: from 3 s (8 atoms, 432 k-points, light settings) to 46 s (16 atoms, 216 k-points, spin-polarised, light settings) on 4 vCPUs, summing to 5.0 min.", "r²SCAN single point, 2 runs (16 atoms, 6×6×6 k-mesh, spin-polarised, light settings): 12 s each on 16 vCPUs (AMD EPYC).", "r²SCAN relaxation (8 atoms, 432 k-points, 5 steps): 7 s on 4 vCPUs (AMD EPYC 9R45).", "r²SCAN single point with band energies (8 atoms, 432 k-points, bands at 121 k-points): 42 s on 4 vCPUs (Intel Xeon).", "Together these used 30 vCPU-minutes."]}}